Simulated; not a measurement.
{"material": "amorphous SiO₂/largely crystalline HfO₂ with an oxide layer of 50% Ca and 50% U", "family": "dipole layers between amorphous silica and largely crystalline hafnia", "design": {"dopant": "U", "codopant": "Ca", "share": 50}, "added_cations_1e14_per_cm2": {"Ca": 3.63, "U": 3.63}, "method": "Learned potentials made this structure. NEP89 quenched the two films, and PET-MAD relaxed them, and then, with every mass set to 25 u, melted the middle of the stack at 5000 K, held it at 3200 K for 4.5 ps, cooled it to 1400 K in 9 ps and then to 100 K, and relaxed it. r²SCAN at 500 eV (PAW, Γ point, dipole correction) then relaxed it for up to 12 steps, towards 0.12 eV/Å. Atoms tagged 0 stayed where the potentials put them, and those tagged 2 moved as one body. The undoped stacks' and crystalline oxides' values were calculated beforehand in the DFT code, with the same PAW files. A threshold shift is the vacuum step of a blank, which is the same stack with a layer of HfO₂, less this stack's.", "check_against_measurements": "This method missed its check: for six elements, differences between mean shifts were 0.32 V off, where 0.25 was allowed and predicting no change gives 0.44. That supports a large change's direction, and not its size. The other quantities are unchecked. No measured shift was compared for Ca. No measured shift was compared for U.", "limits": "There is no silicon channel, gate metal or fixed charge, and the layer was put at the interface by hand. The potentials have no explicit long-range electrostatics. PET-MAD's energies favour large dipoles more than r²SCAN's do, so it probably exaggerates differences between layers. The slab's free faces can set its gap. The melt's height is fixed by an assumed volume for each oxide, which the added thickness mostly repeats.", "note": "This is one small glass. Its step scatters from glass to glass by 0.6 to 1.2 V, depending on the layer, so only the mean of many is a prediction. A state's shares are as the DFT code divides it among the atoms, and another division would give other shares.", "zero_of_the_shifts": "The blank only adds HfO₂ to HfO₂, which should shift nothing, yet its vacuum step lies 0.26 ± 0.05 V from that of the stack with no layer, for an unknown cause. So the zero of these shifts is unsure by about that much, and those from the blank were mostly more negative than the measured ones.", "threshold_shift_of_all_cells_V": {"mean": -0.321, "standard_error": 0.074, "cells": 124, "mean_from_the_stack_with_no_layer": -0.041}, "r2SCAN": {"vacuum_step_hafnia_less_silica_eV": -1.071, "slab_gap_eV": 1.547, "highest_filled_state_shares": {"O": 0.94, "Si": 0.03, "Hf": 0.0, "U": 0.0, "Ca": 0.03}, "lowest_empty_state_shares": {"O": 0.09, "Si": 0.0, "Hf": 0.0, "U": 0.91, "Ca": 0.0}, "threshold_shift_V": -0.195, "largest_force_left_eV_per_angstrom": 0.062, "dopants": {"Ca": {"effective_coordination_number": 5.17, "oxygen_bond_angstrom": 2.367, "share_of_its_oxygens_on_Si": 0.43, "share_of_its_oxygens_on_Hf": 0.38}, "U": {"effective_coordination_number": 4.62, "oxygen_bond_angstrom": 2.021, "share_of_its_oxygens_on_Si": 0.18, "share_of_its_oxygens_on_Hf": 0.35}}, "Si_O_Si_bridges": 44, "oxygens_on_one_Si": 8, "O_O_bonds": 0}, "structure_from_the_learned_potentials": {"cell_angstrom": [10.5, 10.5, 30.0], "elements": "O O Si O O O O O O Si Si O Si Si Si O O O Si O O O Si O O O Si Si O O Si O O O Si O Si O O Si O O O O O Si O Si O Si Si O O Si Si Si O O O O O Si O O O O Si Si O O O O Hf O O Hf Hf O O Hf O O O Hf O O O O O O O O O Hf O O O Hf Hf O O Hf O Hf O O Hf O Hf O Hf O O O Hf O Hf Hf O O O O O Hf Hf O Hf Hf Hf Hf O O O O O O Hf O O O O Hf O O O O O O O O U Ca O Ca O U O U O O O O O O Ca O Ca U", "tags": "011110111000001011111011111000010110111000100010011000110110111011010101211221211111222112112222112221111222212121111222221121121111112211222222111111111111111111111111", "positions_angstrom": [[4.499, 5.243, 8.286], [1.86, 2.564, 10.023], [6.009, 3.574, 11.809], [3.571, 0.204, 15.541], [1.651, 9.443, 11.95], [5.368, 9.921, 8.116], [7.33, 2.594, 11.825], [5.627, 4.135, 10.349], [7.362, 7.779, 18.857], [0.792, 3.009, 8.937], [7.914, 2.068, 6.662], [8.447, 5.785, 8.795], [2.76, 0.124, 5.922], [0.438, 2.083, 6.152], [7.881, 6.364, 10.184], [2.792, 8.955, 5.508], [4.207, 4.605, 15.159], [8.338, 7.889, 10.52], [2.32, 5.833, 11.708], [3.105, 4.848, 12.779], [9.766, 8.302, 12.642], [0.823, 3.657, 5.767], [3.18, 9.502, 11.426], [5.755, 0.97, 10.142], [6.985, 8.18, 12.714], [6.127, 0.526, 12.695], [10.021, 4.358, 11.097], [3.788, 9.513, 8.309], [1.086, 4.467, 8.218], [6.609, 2.054, 5.657], [2.963, 7.455, 6.339], [6.229, 6.493, 10.105], [4.731, 3.863, 6.032], [4.72, 2.592, 12.073], [4.921, 5.521, 9.831], [4.02, 1.155, 5.503], [4.466, 5.199, 13.72], [0.962, 8.922, 14.507], [4.358, 8.613, 12.078], [8.201, 5.135, 7.338], [9.337, 1.757, 5.909], [6.716, 5.608, 6.769], [8.529, 1.411, 13.836], [8.079, 3.522, 7.366], [2.84, 0.066, 7.541], [6.01, 0.874, 8.532], [5.838, 4.675, 12.96], [5.057, 2.26, 6.19], [9.622, 5.495, 6.568], [7.651, 1.1, 12.519], [5.067, 1.083, 11.611], [3.342, 8.028, 7.816], [1.396, 0.926, 5.462], [5.08, 5.308, 6.757], [0.865, 8.421, 12.962], [5.09, 10.047, 15.817], [7.493, 1.018, 7.853], [0.492, 4.218, 15.059], [5.376, 9.198, 14.473], [1.676, 6.366, 6.356], [3.554, 6.048, 10.612], [5.428, 8.196, 13.246], [9.902, 3.414, 9.779], [4.261, 6.503, 5.959], [3.34, 9.439, 9.853], [5.256, 8.97, 17.004], [0.707, 5.04, 6.705], [8.343, 8.697, 11.932], [0.707, 1.94, 7.734], [4.774, 6.801, 13.791], [5.08, 1.998, 7.802], [3.574, 0.53, 11.827], [9.132, 4.619, 22.999], [5.573, 7.418, 20.55], [9.147, 2.158, 20.715], [3.88, 2.032, 24.105], [7.38, 2.033, 24.107], [1.773, 9.23, 17.09], [5.629, 5.981, 24.48], [2.146, 8.968, 19.187], [0.384, 7.629, 18.739], [2.106, 7.417, 20.597], [9.165, 7.417, 20.589], [9.102, 8.91, 19.161], [0.376, 8.755, 22.723], [9.133, 3.177, 24.529], [3.88, 8.754, 22.72], [9.055, 10.117, 20.87], [7.464, 10.293, 18.781], [3.884, 6.033, 22.521], [10.119, 1.119, 16.071], [0.427, 4.908, 18.876], [7.374, 8.753, 22.722], [9.125, 9.867, 23.007], [7.378, 6.035, 22.521], [9.126, 0.733, 24.479], [5.646, 2.173, 20.652], [0.396, 6.261, 20.375], [5.628, 9.871, 23.01], [7.385, 3.504, 22.713], [2.129, 3.174, 24.523], [0.385, 1.053, 20.439], [3.828, 10.205, 18.957], [5.665, 3.624, 19.16], [9.152, 4.892, 20.853], [0.38, 6.035, 22.52], [5.633, 4.621, 22.998], [5.629, 0.736, 24.486], [0.377, 7.278, 24.11], [2.131, 10.159, 20.888], [3.879, 7.279, 24.11], [5.676, 10.134, 20.794], [9.124, 8.423, 24.534], [5.638, 4.908, 20.786], [9.216, 3.603, 19.239], [1.223, 1.707, 14.127], [7.366, 6.376, 20.388], [0.378, 2.031, 24.103], [2.128, 5.979, 24.476], [3.882, 3.503, 22.711], [2.128, 0.732, 24.476], [0.376, 0.784, 22.52], [5.967, 0.878, 16.021], [7.389, 1.027, 20.433], [7.375, 7.278, 24.111], [8.172, 4.067, 14.596], [2.119, 3.574, 19.126], [2.128, 9.866, 23.004], [5.585, 8.905, 19.046], [3.85, 6.285, 20.335], [9.44, 8.867, 16.955], [0.368, 2.437, 18.9], [10.238, 3.414, 12.396], [6.425, 6.369, 16.198], [3.886, 0.784, 22.522], [2.128, 8.422, 24.532], [3.921, 1.069, 20.402], [2.163, 4.844, 20.8], [7.376, 0.784, 22.523], [0.38, 3.504, 22.709], [5.625, 8.426, 24.538], [2.132, 4.618, 22.998], [9.129, 5.981, 24.478], [5.631, 3.179, 24.524], [1.736, 7.067, 12.602], [2.122, 2.092, 16.826], [8.348, 10.336, 11.732], [3.845, 4.995, 18.731], [3.964, 2.496, 18.785], [6.017, 3.726, 17.105], [7.618, 4.987, 16.515], [7.908, 1.188, 16.982], [8.875, 3.53, 17.038], [4.324, 2.547, 16.205], [7.496, 5.044, 18.844], [9.855, 2.934, 14.499], [8.688, 5.347, 11.226], [0.327, 7.623, 16.473], [3.818, 7.667, 18.759], [0.335, 10.16, 19.029], [0.982, 5.181, 11.067], [2.175, 2.178, 20.592], [7.438, 2.452, 18.932], [9.319, 6.246, 16.243], [4.16, 6.49, 16.701], [1.83, 6.562, 16.259], [2.15, 2.556, 12.125], [1.516, 0.508, 15.847]]}, "structure_after_r2SCAN": {"cell_angstrom": [10.5, 10.5, 30.0], "elements": "O O Si O O O O O O Si Si O Si Si Si O O O Si O O O Si O O O Si Si O O Si O O O Si O Si O O Si O O O O O Si O Si O Si Si O O Si Si Si O O O O O Si O O O O Si Si O O O O Hf O O Hf Hf O O Hf O O O Hf O O O O O O O O O Hf O O O Hf Hf O O Hf O Hf O O Hf O Hf O Hf O O O Hf O Hf Hf O O O O O Hf Hf O Hf Hf Hf Hf O O O O O O Hf O O O O Hf O O O O O O O O U Ca O Ca O U O U O O O O O O Ca O Ca U", "tags": "011110111000001011111011111000010110111000100010011000110110111011010101211221211111222112112222112221111222212121111222221121121111112211222222111111111111111111111111", "positions_angstrom": [[4.499, 5.243, 8.286], [1.872, 2.554, 10.003], [6.1, 3.509, 11.753], [3.748, 0.038, 15.475], [1.733, 9.371, 11.937], [5.368, 9.921, 8.116], [7.415, 2.523, 11.798], [5.697, 4.068, 10.294], [7.605, 7.561, 18.814], [0.792, 3.009, 8.937], [7.914, 2.068, 6.662], [8.447, 5.785, 8.795], [2.76, 0.124, 5.922], [0.438, 2.083, 6.152], [7.928, 6.33, 10.201], [2.792, 8.955, 5.508], [4.367, 4.465, 15.105], [8.43, 7.854, 10.473], [2.388, 5.747, 11.711], [3.187, 4.768, 12.776], [9.851, 8.244, 12.612], [0.823, 3.657, 5.767], [3.264, 9.451, 11.434], [5.798, 0.943, 10.144], [7.08, 8.066, 12.644], [6.205, 0.477, 12.7], [10.062, 4.304, 11.118], [3.788, 9.513, 8.309], [1.086, 4.467, 8.218], [6.609, 2.054, 5.657], [2.963, 7.455, 6.339], [6.272, 6.447, 10.145], [4.731, 3.863, 6.032], [4.804, 2.547, 12.062], [4.977, 5.47, 9.825], [4.02, 1.155, 5.503], [4.575, 5.106, 13.678], [1.081, 8.795, 14.48], [4.447, 8.55, 12.064], [8.201, 5.135, 7.338], [9.337, 1.757, 5.909], [6.716, 5.608, 6.769], [8.583, 1.312, 13.859], [8.079, 3.522, 7.366], [2.84, 0.066, 7.541], [6.01, 0.874, 8.532], [5.94, 4.63, 12.884], [5.057, 2.26, 6.19], [9.622, 5.495, 6.568], [7.733, 1.04, 12.516], [5.141, 1.03, 11.624], [3.342, 8.028, 7.816], [1.396, 0.926, 5.462], [5.08, 5.308, 6.757], [0.947, 8.338, 12.925], [5.265, 9.876, 15.795], [7.493, 1.018, 7.853], [0.708, 4.05, 14.946], [5.577, 9.08, 14.434], [1.676, 6.366, 6.356], [3.615, 5.974, 10.62], [5.536, 8.092, 13.201], [9.91, 3.395, 9.78], [4.261, 6.503, 5.959], [3.383, 9.433, 9.858], [5.437, 8.777, 16.954], [0.707, 5.04, 6.705], [8.431, 8.638, 11.894], [0.707, 1.94, 7.734], [4.857, 6.713, 13.759], [5.08, 1.998, 7.802], [3.653, 0.47, 11.867], [9.384, 4.406, 22.938], [5.814, 7.214, 20.496], [9.392, 1.954, 20.636], [4.132, 1.82, 24.044], [7.632, 1.821, 24.046], [1.994, 9.059, 17.013], [5.881, 5.769, 24.419], [2.396, 8.762, 19.135], [0.614, 7.409, 18.662], [2.338, 7.215, 20.532], [9.417, 7.207, 20.538], [9.338, 8.7, 19.126], [0.628, 8.543, 22.662], [9.385, 2.964, 24.468], [4.132, 8.542, 22.659], [9.294, 9.915, 20.808], [7.704, 10.074, 18.721], [4.136, 5.821, 22.46], [10.327, 0.905, 16.022], [0.679, 4.69, 18.826], [7.626, 8.541, 22.661], [9.377, 9.655, 22.945], [7.63, 5.822, 22.46], [9.378, 0.521, 24.418], [5.888, 1.972, 20.586], [0.636, 6.046, 20.321], [5.88, 9.659, 22.948], [7.637, 3.292, 22.652], [2.381, 2.962, 24.462], [0.635, 0.841, 20.384], [4.063, 9.999, 18.9], [5.905, 3.411, 19.103], [9.393, 4.678, 20.777], [0.632, 5.823, 22.459], [5.885, 4.409, 22.937], [5.881, 0.524, 24.425], [0.629, 7.066, 24.048], [2.384, 9.956, 20.822], [4.131, 7.067, 24.048], [5.923, 9.93, 20.724], [9.376, 8.21, 24.473], [5.895, 4.702, 20.715], [9.47, 3.382, 19.164], [1.33, 1.525, 14.055], [7.611, 6.162, 20.336], [0.63, 1.819, 24.042], [2.38, 5.767, 24.415], [4.134, 3.291, 22.65], [2.38, 0.52, 24.415], [0.628, 0.572, 22.459], [6.126, 0.707, 16.033], [7.631, 0.822, 20.37], [7.627, 7.066, 24.049], [8.362, 3.996, 14.543], [2.368, 3.367, 19.1], [2.38, 9.654, 22.943], [5.833, 8.694, 18.998], [4.093, 6.081, 20.287], [9.643, 8.695, 16.911], [0.628, 2.217, 18.84], [10.28, 3.314, 12.386], [6.615, 6.18, 16.154], [4.138, 0.572, 22.461], [2.38, 8.21, 24.471], [4.166, 0.859, 20.345], [2.412, 4.644, 20.749], [7.628, 0.572, 22.462], [0.632, 3.292, 22.648], [5.877, 8.213, 24.477], [2.384, 4.406, 22.937], [9.381, 5.769, 24.417], [5.883, 2.966, 24.463], [1.813, 6.986, 12.597], [2.319, 1.92, 16.708], [8.419, 10.275, 11.722], [4.085, 4.785, 18.682], [4.2, 2.279, 18.711], [6.226, 3.566, 17.036], [7.832, 4.817, 16.475], [8.116, 0.937, 16.909], [9.118, 3.305, 16.913], [4.52, 2.392, 16.159], [7.749, 4.83, 18.775], [10.004, 2.79, 14.492], [8.742, 5.312, 11.238], [0.526, 7.46, 16.442], [4.059, 7.457, 18.713], [0.581, 9.938, 18.986], [1.032, 5.107, 11.096], [2.426, 1.976, 20.55], [7.677, 2.237, 18.851], [9.516, 6.07, 16.269], [4.349, 6.3, 16.676], [2.022, 6.402, 16.216], [2.229, 2.48, 12.086], [1.701, 0.325, 15.764]]}, "run_times": ["melt and quench of 2 cells with the learned potential PET-MAD, 64 runs (168 atoms): 3,967 to 7,503 s each on 4 vCPUs (AMD EPYC).", "r²SCAN relaxation, 128 runs (168 atoms): 435 to 2,648 s each on 16 vCPUs (AMD EPYC, Intel Xeon).", "HSE06 single point, 4 runs (168 atoms): 721 to 2,052 s each on 16 vCPUs (AMD EPYC, Intel Xeon)."]}